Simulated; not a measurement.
{"formula": "C11H11Br2N2Sb", "space_group": "P2_1/m", "property": "Bader charges", "method": {"name": "r²SCAN+rVV10, with Bader's analysis of the density", "program": "our DFT code", "known_error": "In our tests on over 100 crystals, our DFT code's and VASP's mean charges of an element differed by 0.01 e in the median, and by about 0.3 e at most, in perchlorates, where our DFT code's match a calculation with all the electrons."}, "notes": ["Sites are numbered by element in the order of the structure's list, and are given only where an element's atoms differ by 0.05 e or more.", "A Bader charge is not an oxidation state: in a salt it's usually smaller, and in an alloy it also counts how the atoms share the space.", "Our own script averages the atoms' charges, and gives any maximum of the density on a bond between two like atoms of a non-metal or metalloid to those atoms.", "The values leave out spin–orbit coupling.", "The remaining notes are on the crystal's structure and ground state.", "In a crystal of molecules, the gap in r²SCAN+rVV10 was typically 35 to 45% narrower than by G₀W₀ in our tests."], "structure": {"cell": {"a": 5.639, "b": 16.418, "c": 6.989, "beta": 97.15}, "sites": [["N", "4f", 0.1374, 0.1683, 0.1591], ["H", "2e", 0.1397, 0.25, 0.628], ["H", "4f", 0.0169, 0.5274, 0.2425], ["H", "4f", 0.0384, 0.6955, 0.2208], ["H", "4f", 0.291, 0.0611, 0.0814], ["H", "4f", 0.2969, 0.5391, 0.5856], ["H", "4f", 0.3138, 0.6885, 0.5717], ["C", "2e", 0.0682, 0.25, 0.7652], ["C", "4f", 0.0001, 0.5382, 0.7518], ["C", "4f", 0.0266, 0.7052, 0.7461], ["C", "4f", 0.1533, 0.0869, 0.1586], ["C", "4f", 0.1729, 0.5753, 0.6564], ["C", "4f", 0.1845, 0.6595, 0.6514], ["Sb", "2e", 0.3733, 0.25, 0.9793], ["Br", "4f", 0.4895, 0.6125, 0.2244]], "relaxed_in": "r²SCAN+rVV10", "starting_structure": "a measured one from the Crystallography Open Database"}, "values": {"mean_charges_e": {"N": -1.36, "H": 0.09, "C": 0.14, "Sb": 1.45, "Br": -0.65}, "charges_of_unlike_sites_e": {"H1": 0.04, "H2": 0.1, "H3": 0.06, "H4": 0.13, "H5": 0.1, "H6": 0.09, "C1": -0.46, "C2": 0.0, "C3": 0.52, "C4": 0.51, "C5": -0.01, "C6": -0.01}, "mean_basin_volumes_Å3": {"N": 13.7, "H": 6.2, "C": 10.7, "Sb": 22.7, "Br": 41.6}}, "ground_state": {"method": "r²SCAN+rVV10", "program": "our DFT code", "energy_above_hull_meV_per_atom": 211, "magnetic_order": "none"}, "run_times": {"this_property": ["Our DFT code, r²SCAN+rVV10 single point with Bader charges (54 atoms, 72 k-points): 29 s on 16 vCPUs (AMD EPYC)."]}}